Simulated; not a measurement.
{"fragment": "SiH3", "formula": "SiH3", "covered_by": "Si*, 9 in the cell, or 7.2 a nm²", "face": "tetragonal WSi₂(112)", "about": "Part of a network of reactions for the thermal atomic layer deposition of WSi2 on itself. The slab was cut from the crystal at rev-vdW-DF2's lattice (a = 3.226, c = 7.858 Å), and is 8.4 Å thick, with its lowest 57% of atoms held and Si outermost. In rev-vdW-DF2 it had the lowest surface energy of 19 endings of 9 low-index faces that aren't polar, each in its smallest cell, at chemical potentials midway between those of the film's equilibria with its two neighbouring solids. In rev-vdW-DF2's tests of this slab with Cl, CO and an adatom, a finer k-mesh than the energies' moved an energy of adsorption by up to 0.005 eV (0.3%), a wider cell (where the site was the same) by 0.04 eV (2.4%), and more held layers by 0.09 eV (5.5%), where the percentages are of those energies' mean size. Its outer atoms shift off their symmetric places, in patterns that lie within 0.02 eV a cell of one another. The film is taken to be this form of the crystal, though it may grow in another, or be amorphous.", "method": "Plane-wave PAW DFT in our DFT code. rev-vdW-DF2 made the structures and vibrations, from starts that learned potentials proposed, and r²SCAN+rVV10, optB88-vdW and RPBE are single points on those structures. optB88-vdW is close kin to rev-vdW-DF2, so their agreement shows little. RPBE has no dispersion, so it binds large fragments too weakly, to the slab and to each other. A star marks what is adsorbed. Energies are electronic, with no zero-point energy unless they say so. PET-MAD ran with D3 dispersion. The slab is W24Si60, with its lowest 48 atoms held, in a cell of 1.24 nm² by 25 Å, with a dipole correction. Its k-mesh is 2×2 shifted for structures and 3×3 for energies, which are extrapolated from a Gaussian smearing of 0.2 eV. Each energy had a search for lower electronic states. rev-vdW-DF2's also tested for a magnet, and the other methods have spin only where it found one. In a bond or a structure the slab's atoms are marked (s) and the layer's (l), and z is from the slab's highest atom under the layer alone. Atoms count as bonded within 1.22 times the sum of their covalent radii plus 0.1 Å, and hollows of different stacking aren't told apart. Wavenumbers are with the slab held still, so by the reduced mass the stretch of a bond to one of its atoms is too low, by up to about half where that atom is much the lighter. The layer is held still too, so the stretch of a heavy atom's bond to one of its light atoms can be several times too low. The layer serves as the surface. Its atoms stay near their places in the lowest arrangement found in which all touch the slab, and none of the slab's moves by over about 1.8 Å. Each energy is taken against that layer alone. Whatever the equation names is added to the whole layer. Whether such a layer would form, or last at a process's temperature, isn't tested here.", "the_layer_alone_in_rev-vdW-DF2": {"copies_by_their_bonds": {"Si to 2 Si and 1 W": 3, "Si to 5 Si and 1 W": 2, "Si to 3 Si and 1 W": 1, "Si to 5 Si": 1, "Si to 4 Si and 1 W": 1, "Si to 4 Si and 2 W": 1}, "contacts_of_bonding_length_between_copies": {"Si–Si": 4}, "it_rebuilds_the_face": "It moves atoms of the slab by up to about 1.4 Å."}, "known_errors": ["Against 9 binding energies of H, O and small molecules on Ru, Rh and Ir, derived from measurements, the mean absolute error was 0.33 eV (29% of the mean size) in rev-vdW-DF2, 0.49 (43%) in r²SCAN+rVV10, 0.33 (29%) in optB88-vdW and 0.29 (25%) in RPBE. In rev-vdW-DF2, all of them were too strong. RPBE's error is mostly that of NH₃ and two alkanes, which it binds too weakly or not at all. In rev-vdW-DF2, 7 differences between them of over 0.2 eV (0.61 on average) were 25% off, and 100% had the right sign. So rev-vdW-DF2 missed our pass mark (0.2 eV and 25%, with differences under 50% off and 85% right in sign). Trends between faces are barely tested. No measured case had a halogen, a precursor or a large ligand, or was on Mo or a compound.", "That check is of clean faces. Among spectators only two values were checked, water's binding among O on Ru and CO's barrier to burning among O on Rh (with 0.44 of a layer, against the measured 0.5), and the mean absolute error was 0.18 eV (20% of the mean size) in rev-vdW-DF2, 0.33 (37%) in r²SCAN+rVV10, 0.18 (21%) in optB88-vdW and 0.27 (30%) in RPBE. These are too few for a pass.", "A lower arrangement may exist. A fragment that is no step's reactant has seldom had such a start.", "Of 161 random states and tops on covered faces, a search twice as long from another seed found one lower by over 0.1 eV for 29 (18%), by 1.12 eV at most, and only a higher one for 25. It found one for 1 of the 2 that had none.", "In 14 random cases with no spin in the narrower cells, VASP's r²SCAN+rVV10 gave the saddles' heights over their two ends within 0.008 eV of this program's on average (1.0% of their mean size), and 0.04 eV at worst."], "search": "The learned potential PET-MAD relaxed 32 starts, and then 16 changes to the lowest. Another learned potential relaxed the lowest again, with more starts. DFT relaxed 4 of the proposed structures.", "reaction": "SiH4(g) → SiH3* + 0.5 H2(g)", "its_energy_eV": {"covered": {"rev-vdW-DF2": -0.7, "r²SCAN+rVV10": -0.83, "optB88-vdW": -0.68, "RPBE": -0.33, "range": "0.50 eV, 79% of their mean size (0.15 eV without RPBE)", "signs": "agree"}, "clean": {"rev-vdW-DF2": -0.83, "r²SCAN+rVV10": -0.9, "optB88-vdW": -0.84, "RPBE": -0.55}}, "rise_from_the_clean_face_eV": {"rev-vdW-DF2": 0.13, "r²SCAN+rVV10": 0.08, "optB88-vdW": 0.16, "RPBE": 0.23, "range": "0.15 eV, 100% of their mean size (0.08 eV without RPBE)", "signs": "agree"}, "in_rev-vdW-DF2": {"bonded": "Si to 1 Si", "bonded_on_the_clean_face": "Si to 1 Si", "bonds_to_the_slab_Å": {"Si1–Si(l)": [2.35]}, "own_bonds_Å": {"Si1–H2": 1.49, "Si1–H3": 1.5, "Si1–H4": 1.49}, "bader_charge_e": 0.14, "bader_charges_e": {"Si1": 2.07, "H2": -0.64, "H3": -0.64, "H4": -0.64}, "work_function_eV": {"the_layer_alone": 4.67, "with_it": 4.47}, "wavenumbers_cm-1": "63 78 156 284 474 483 820 890 907 2137 2151 2157", "structure_Å": "Si1 0.00 0.00 2.31; H2 0.17 1.46 2.59; H3 -0.87 -0.60 3.37; H4 1.33 -0.68 2.30; Si(l) -1.07 -0.29 0.24"}, "doubts": ["Some of these results are doubtful; see the notes after them."], "notes_on_the_results": {"doubts": ["SiH3* moves an atom of the slab or the layer by 0.81 Å, so it doesn't simply lie on the face as that was cut.", "In rev-vdW-DF2 2 of 3 starts of SiH3* on the clean face didn't stay as they were. The lowest of those became SiH2* + H*, 0.44 eV below the given state, which may be short-lived."]}, "run_times": ["a search for a fragment's layers with the learned potential PET-MAD (113 atoms): 3,032 s on 16 vCPUs (AMD EPYC).", "anneals by molecular dynamics, and relaxations with a learned potential, and not DFT (93 atoms): 96 s on one shared H100.", "relaxations with a learned potential, and not DFT, 2 runs (93 to 97 atoms): 1 to 10 s each on one shared H100.", "rev-vdW-DF2 relaxation of a slab in our DFT code, 9 runs (93 to 97 atoms): 75 to 166 s each on 16 vCPUs (AMD EPYC, Intel Xeon).", "rev-vdW-DF2 single point on a slab in our DFT code, with a search for lower electronic states, 3 runs (93 to 97 atoms): 19 to 208 s each on 16 vCPUs (AMD EPYC).", "a search for a fragment's poses with the learned potential PET-MAD (97 atoms): 178 s on 16 vCPUs (AMD EPYC).", "r²SCAN+rVV10 single point on a slab in our DFT code, with a search for lower electronic states, 2 runs (93 to 97 atoms): 117 to 252 s each on 16 vCPUs (AMD EPYC, Intel Xeon).", "optB88-vdW single point on a slab in our DFT code, with a search for lower electronic states, 2 runs (93 to 97 atoms): 56 to 66 s each on 16 vCPUs (AMD EPYC, Intel Xeon).", "RPBE single point on a slab in our DFT code, with a search for lower electronic states, 2 runs (93 to 97 atoms): 31 to 35 s each on 16 vCPUs (AMD EPYC).", "rev-vdW-DF2 force constants of an adsorbate by finite differences in our DFT code (97 atoms): 208 s on 16 vCPUs (AMD EPYC)."]}